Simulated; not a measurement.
{"formula": "NbS2Br2", "space_group": "C2/m", "property": "orbital make-up of the electronic states", "method": {"name": "r²SCAN+rVV10, with Löwdin's projections of the states", "program": "our DFT code", "known_error": "In our tests on 61 crystals, our DFT code and VASP agreed within 0.05 eV on a centre and 1 point on a share nine times in ten, but another choice of orbitals often changes a share by 10 to 60% of itself, and typically moves a centre by 0.1 eV, or by 0.3 for an early metal's d and 0.7 for a metal's p."}, "notes": ["Our DFT code projects the states on free atoms' orbitals, made orthogonal by Löwdin's method, and our own script averages over energy, so counts and shares are approximate.", "A shell's centre is the mean energy of the middle 80% of its filled states, over all its element's atoms, and its marks are the means around their 10% and 90% points. Its count includes its share of the bonds, so a formally empty shell has one too.", "Energies are from the valence-band top, and states are counted down to −17 eV. A shell may have gaps between its marks, so its centre is a mean and needn't be a level. Weight in a distant band can pull a mark far out, and the centre too.", "The shares of the highest filled and the lowest empty state are means over any states that are degenerate with them. Those within 0.3 eV can differ, since a flatter band nearby can outweigh that state.", "The rest of the states lies in shells that aren't named, such as most elements' outer s, or in no orbital, as between the atoms. Most metals' empty p shells aren't projected on, so their neighbours' counts and shares take in part of that weight.", "These states are calculated without spin–orbit coupling, which would split Br 4p.", "The remaining notes are on the crystal's structure and ground state.", "The gap in r²SCAN+rVV10 is typically 20 to 30% too narrow, by our tests."], "values": {"filled_shells": {"Nb 4d": {"electrons_per_atom": 3.9, "centre_eV": null, "lower_mark_eV": null, "upper_mark_eV": -0.2}, "S 3p": {"electrons_per_atom": 4.1, "centre_eV": -4.09, "lower_mark_eV": null, "upper_mark_eV": -1.3}, "Br 4p": {"electrons_per_atom": 5.3, "centre_eV": -2.84, "lower_mark_eV": -4.8, "upper_mark_eV": -1.4}}, "shares_within_0.3_eV_of_the_valence_band_top_percent": {"Nb 4d": 66, "Br 4p": 19, "S 3p": 12, "the rest": 3}, "shares_within_0.3_eV_of_the_conduction_band_bottom_percent": {"Nb 4d": 44, "S 3p": 42, "Br 4p": 5, "the rest": 9}, "shares_of_the_highest_filled_state_percent": {"Nb 4d": 66, "Br 4p": 21, "S 3p": 11, "the rest": 3}, "shares_of_the_lowest_empty_state_percent": {"Nb 4d": 59, "S 3p": 25, "Br 4p": 7, "the rest": 9}}, "structure": {"cell": {"a": 6.593, "b": 11.357, "c": 6.918, "beta": 110.16}, "sites": [["Nb", "4g", 0, 0.1256, 0], ["S", "4i", 0.1419, 0, 0.3131], ["S", "4i", 0.3261, 0, 0.1338], ["Br", "8j", 0.2302, 0.2036, 0.7635]], "relaxed_in": "r²SCAN+rVV10", "starting_structure": "a calculated one from the Materials Project"}, "ground_state": {"method": "r²SCAN+rVV10", "program": "our DFT code", "energy_above_hull_meV_per_atom": 0, "magnetic_order": "none"}, "notes_on_the_results": {"notes": ["Part of Nb 4d lies far down, among the s bands, which pull its lower mark down to −9.7 eV, and can pull its centre too, which comes out at −3.09 eV, so neither is given as a value.", "Part of S 3p lies far down, among the s bands, which pull its lower mark down to −7.4 eV, so that isn't given as a value."]}, "run_times": {"this_property": ["Our DFT code, r²SCAN+rVV10 single point with density of states (10 atoms, 100 k-points, 900-point k-mesh for the density of states): 21 s on 16 vCPUs (AMD EPYC)."]}}